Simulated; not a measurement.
{"formula": "AgCuIn2Se4", "space_group": "I-42m", "property": "optical response and colour of a metal", "method": {"name": "r²SCAN+rVV10", "program": "dft", "known_error": "In our tests on 21 metals, its reflectance near 633 nm missed the measured one by 4 percentage points in the median, but by 19 to 28 in copper, TiN and AuAl₂, and in an earlier test by 38 in VN."}, "notes": ["The spectrum is that of independent particles, without local fields or spin–orbit coupling. The free electrons' damping isn't calculated, but taken as 0.1 eV. The transitions between bands are smeared by 0.1 eV, and their lifetimes, which would smooth peaks and dips, are left out.", "A reflectance is a flat surface's at normal incidence, and the colour is that of its mirror reflection in daylight. They and ε are means over polarisations. The film is free-standing and has that mean ε, and the sunlight is AM1.5G. The sphere is far smaller than the wavelength, and a value for a range is a mean over photon energy. The dip is the lowest clear local minimum from 390 to 750 nm, and its place is only rough.", "The remaining notes are on the crystal's structure and ground state.", "r²SCAN+rVV10 puts Cu's and Ag's filled d levels too high, so such a compound's gap is typically 0.6 to 1.1 eV too narrow, and can close."], "caution": "Some of these results are doubtful; see the notes after them.", "values": {"unscreened_plasma_energy_of_free_electrons_eV": null, "polarisation_of_plasmon_and_onset": "none, as they are those of the mean ε", "lowest_plasmon_eV": null, "interband_onset_eV": null, "reflectance_percent": {"450 nm": 24, "550 nm": 24, "633 nm": 27, "650 nm": 28}, "permittivity_at_633_nm": {"ε1": 7.3, "ε2": 5.3}, "dip_in_reflectance": {"wavelength_nm": 500, "reflectance_percent": 24}, "interband_ε2": {"0.5 eV": 3.0, "0.75 eV": 2.8, "1 eV": 2.7, "1.25 eV": 2.9, "1.5 eV": 3.6, "2 eV": 5.1, "3 eV": 3.6, "5 eV": 7.0}, "colour_CIELAB": {"L*": 57, "a*": 3, "b*": 1, "C*": 3}, "sunlight_absorbed_by_an_opaque_piece_percent": 73, "daylight_through_a_10_nm_film_percent": 62, "width_of_hyperbolic_range_eV": 0.0, "absorption_of_a_small_sphere_in_water_um2_per_um3": {"400 to 700 nm": 8.0, "700 to 1350 nm": 2.8}, "mean_interband_ε2_from_800_to_2500_nm": 2.9}, "structure": {"cell": {"a": 5.921, "c": 11.774}, "sites": [["Ag", "2a", 0, 0, 0], ["Cu", "2b", 0, 0, 0.5], ["In", "4d", 0, 0.5, 0.25], ["Se", "8i", 0.2338, 0.2338, 0.3825]], "relaxed_in": "r²SCAN+rVV10", "starting_structure": "a calculated one from the Alexandria database"}, "ground_state": {"method": "r²SCAN+rVV10", "program": "dft", "energy_above_hull_meV_per_atom": 6, "magnetic_order": "none"}, "notes_on_the_results": {"notes": ["In this method it is a semimetal, whose few free carriers depend on how the Fermi level is smeared. Their plasma energy comes out about 0.1 eV, which is too rough to count as a value, and the plasmon gets none either.", "Up to 8 eV, the mean ε₂ of the transitions between bands has local peaks of 5.5 at 1.9 eV, 9.3 at 4.4 eV and 8.8 at 5.5 eV. It is already over 1 at 0.3 eV, the lowest energy that is looked at, so no onset is given.", "At 633 nm, depending on the polarisation, it reflects 25% across c and 33% along c, a contrast of 8 points.", "The absorption of a small sphere of it in water has no strong, clear peak between 0.5 and 5 eV, but rises to 33 μm² per μm³ by 5 eV. The sphere's plasmon needs ε₁ near −3.5 and a small ε₂.", "From 6.82 eV to 7.02 eV, ε₁ is negative for one polarisation and positive for another. But to count as hyperbolic it has to be larger in size than ε₂ in both, and no such range is 0.05 eV wide. Within that stretch it comes nearest at 6.99 eV, where ε is −0.28 + 6.7i across c and 0.34 + 7.7i along c."]}, "run_times": {"this_property": ["r²SCAN+rVV10 single point with independent-particle optics (8 atoms, 288 k-points, 58 empty bands): 17 min on 4 vCPUs (AMD EPYC)."]}}